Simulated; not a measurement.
{"subject": "A step of wet etching: the Si–N bond of Si(OSiH₃)₃–NHSiH₃, attacked in water by H₂PO₄⁻, with 3 further water molecules", "context": "The cluster is a free molecule that stands for one site of silicon oxynitride, with no lattice to hold it. The etchant is met in hot phosphoric acid. Clusters and etchants are crossed systematically, so this needn't be a workable etch, and one step's rate isn't a film's etch rate.", "cluster_smiles": "[SiH3]O[Si:1](O[SiH3])(O[SiH3])[NH:2][SiH3]", "etchant_smiles": "[O-:3]P(O)(O)=O", "numbered_atoms": "1 is the centre, 2 leaves it, and 3 or an atom like it attacks. Protons on N, O, S and halogens are free to move, so the names are of the starting forms.", "total_charge": -1, "method": {"search": "A learned potential (OrbMol-v2), with a correction for the solvent that we fitted to DFT, searched at random for the complexes, intermediates and saddles, with protons passing directly or by way of the other molecules. It kept only paths on which the named etchant breaks the named bond, though a water may bind the centre too, and which leave the cluster's other bonds whole. So an attack by another of the molecules, on another bond or on a capping group may be faster. Most of that search ran on a quicker network that we taught to copy the potential, which then refined the lowest. All structures are closed shells, so no path by way of radicals, or of the solid's own electrons and holes, was searched.", "structures_and_vibrations": "B3LYP-D4 in PySCF, in a C-PCM continuum of water with SMD's radii (but at least 2 Å for metals), then converged the lowest candidates, followed each saddle downhill to both its ends by relaxations in short steps, and gave the vibrations, by differences of its forces. Its basis is def2-SVP on H to F, and def2-TZVP on heavier atoms without the main groups' f functions, with diffuse functions on N, chalcogens and halogens. Every structure, vibration and energy here is from DFT or beyond. ", "energies": "Final energies are single points by PySCF, in the def2-TZVPD basis with density fitting, in SMD's continuum of water at 25 °C, with SMD18's radii for Br and I and at least 2 Å for each metal. Elements past Kr have def2's scalar-relativistic core potentials, and there is no other relativity, no spin–orbit coupling and no counterpoise correction. The second continuum is C-PCM, with 1.2 times the van der Waals radii (1.32 Å for H, and at least 2.4 Å for metals) and no surface tensions. The values in a vacuum are on the same structures. There most ions with two or more negative charges don't bind their last electrons, which only the basis holds in. CCSD(T) is a composite estimate of its basis limit in a vacuum, with ωB97M-V's solvation energy added: Hartree–Fock in quadruple zeta, MP2's correlation extrapolated from triple and quadruple zeta (both by PySCF), and Psi4's DLPNO-CCSD(T) less its local MP2 in triple zeta, with its normal cut-offs, but for a tight one on pairs and looser ones on triples. The bases are jun-cc-pV(n+d)Z for H, B to F and Al to Cl, cc-pwCVnZ for the d block, and aug-cc-pwCVnZ less its highest diffuse shell for the heavier p block, with core potentials from Cu on. The d block's outer cores and the heavier p block's d shells are correlated, and other cores are frozen. On 14 small reactions of ours, the local approximation was 0.014 eV (0.6% of their mean size) from canonical CCSD(T) on average, and at most 0.04 eV (3%), and bound every complex a little too weakly.", "charges_and_bond_orders": "Charges, Wiberg's bond orders (both in intrinsic atomic orbitals) and frontier levels are ωB97M-V's in SMD. Atoms are numbered by their lines in that point's own structure, and angles are in degrees.", "free_energies": "A free energy adds to each method's energy the zero-point and thermal terms of a rigid rotor and harmonic oscillator, with Grimme's free-rotor entropy for soft modes, at 1 mol/L. Each state is the lowest arrangement that was found for it, with no symmetry number or entropy of conformers, so values are for one bond. Changes of conformer and of hydrogen bonds, the moves of protons away from an intermediate's centre or within the reactants' and products' complexes, and a metal's uptake of water are all taken to be fast.", "barriers_and_rates": "The barrier is the largest rise in free energy along the path, from the separate reactants, their complex, or any intermediate that is reached before that rise's top. B3LYP-D4, with estimated thermal terms, judges which minima off the path are so reached. But where such a minimum seemed deep enough to raise the barrier, and its way in lay within about 30 kJ/mol of that top, ωB97M-V at 25 °C settles it for all methods. Every method's barrier is along the path that is lowest by ωB97M-V, which needn't be its own lowest. Rates are Eyring's, with no tunnelling or recrossing. The continuum is that of pure water at 25 °C at every temperature, which is a rough stand-in for a hot or concentrated bath, and its own entropy is counted in the energy. Bringing molecules together costs a gas's entropy here, so a barrier from the separate reactants probably grows too fast with temperature, by roughly 15 kJ/mol in 100 K, and these rates give no reliable activation energy."}, "known_errors": "These calculations missed their check against measurements, in every method. On 31 measured rates of molecules in water, ωB97M-V's barriers are 13 kJ/mol (17%) off on average, which is over a hundredfold in rate. It orders 49 of 53 clearly different pairs of molecules' rates rightly, but its differences are about as far off as the measured ones are large. Against 19 etch rates of Si, Ge and their compounds, each taken as one site's barrier, it's 27 kJ/mol (30%) off, and orders only 16 of 21 clear pairs rightly, so it doesn't predict selectivities. Its 22 activation energies are 30 kJ/mol (51%) too low on average. No molecule tested an oxidation, fluoride's attack on Si, or any bond of Si or Ge but Si–O, and nothing tested HfO₂, ZrO₂, a low-k film or any III–V compound but AlN. For Si–N bonds, ωB97M-V's barriers are 38 kJ/mol (40%) too low on average against six etch rates of silicon nitride, and they wrongly make it faster than silica in dilute HF. In our own tests, three new searches in place of the one, with an earlier and less thorough way of following them up, moved 102 barriers by 4 kJ/mol (6%) on average, 13 of them by over 10, and by at most 26. Converging and vibrating the structures again in a triple-zeta basis on every atom moved 21 smaller cases' barriers by 1.2 kJ/mol (1.4%) on average, and by at most 4. The forces leave out the grid's response. Adding it, on a finer grid, moved 34 structures' free energies by 0.3 kJ/mol on average (0.4% of a typical barrier), and by at most 3.", "separate_reactants": {"about": "The zero of every level is the cluster alone at 1 mol/L, and the etchant together with its waters at 1 mol/L, each in the continuum.", "cluster": {"centre": "Si3", "centre's_charge": 1.9, "centre's_neighbours": [{"atoms": "Si3–N2", "group": "NH(Si), which leaves", "length_ang": 1.697, "bond_order": 0.79, "charge": -1.2, "hydrogen_bonds_accepted": 0}, {"atoms": "Si3–O4", "group": "O(Si)", "length_ang": 1.627, "bond_order": 0.72, "charge": -1.01, "hydrogen_bonds_accepted": 0, "angle_from_the_leaving_atom": 106}, {"atoms": "Si3–O6", "group": "O(Si)", "length_ang": 1.635, "bond_order": 0.71, "charge": -1.01, "hydrogen_bonds_accepted": 0, "angle_from_the_leaving_atom": 114}, {"atoms": "Si3–O8", "group": "O(Si)", "length_ang": 1.626, "bond_order": 0.73, "charge": -1.01, "hydrogen_bonds_accepted": 0, "angle_from_the_leaving_atom": 112}], "highest_filled_eV": -9.997, "lowest_empty_eV": 0.778}, "etchant_with_its_waters": {"molecules": "H₂PO₄⁻ + 3 H₂O", "highest_filled_eV": -10.132}}, "mechanism": "associative: the centre takes a new group, and the bond breaks afterwards", "lowest_path_found": [{"point": "the reactants' complex", "molecules": "Si₅H₁₃NO₃ + H₂PO₄⁻ + 3 H₂O", "free_energy_at_25_C_kJ_per_mol": {"ωB97M-V": 27.6, "PBE0-D3(BJ)": 22.1, "r²SCAN-D4": 25.5, "LC-ωPBE-D3(BJ)": 23.2, "ωB97M-V in C-PCM": 30.5}, "energy_without_thermal_terms_by_ωB97M-V_kJ_per_mol": -33.4, "centre": "Si3", "centre's_charge": 1.88, "centre's_neighbours": [{"atoms": "Si3–N8", "group": "NH(Si), which leaves", "length_ang": 1.7, "bond_order": 0.78, "charge": -1.2, "hydrogen_bonds_accepted": 1}, {"atoms": "Si3–O2", "group": "O(Si)", "length_ang": 1.62, "bond_order": 0.74, "charge": -1.0, "hydrogen_bonds_accepted": 0, "angle_from_the_leaving_atom": 108}, {"atoms": "Si3–O4", "group": "O(Si)", "length_ang": 1.621, "bond_order": 0.74, "charge": -1.0, "hydrogen_bonds_accepted": 0, "angle_from_the_leaving_atom": 112}, {"atoms": "Si3–O6", "group": "O(Si)", "length_ang": 1.646, "bond_order": 0.69, "charge": -1.0, "hydrogen_bonds_accepted": 1, "angle_from_the_leaving_atom": 110}]}, {"point": "saddle 1", "what": "Between the two ends of its descents, Si3–O14 forms.", "unstable_mode_per_cm": "85i", "that_mode_mostly_changes": ["Si3–O14"], "free_energy_at_25_C_kJ_per_mol": {"ωB97M-V": 40.2, "PBE0-D3(BJ)": 44.4, "r²SCAN-D4": 42.9, "LC-ωPBE-D3(BJ)": 38.8, "ωB97M-V in C-PCM": 39.6}, "energy_without_thermal_terms_by_ωB97M-V_kJ_per_mol": -33.9, "centre": "Si3", "centre's_charge": 1.83, "centre's_neighbours": [{"atoms": "Si3–N8", "group": "NH(Si), which leaves", "length_ang": 1.719, "bond_order": 0.77, "charge": -1.16, "hydrogen_bonds_accepted": 1}, {"atoms": "Si3–O2", "group": "O(Si)", "length_ang": 1.665, "bond_order": 0.67, "charge": -0.99, "hydrogen_bonds_accepted": 1, "angle_from_the_leaving_atom": 118}, {"atoms": "Si3–O4", "group": "O(Si)", "length_ang": 1.635, "bond_order": 0.73, "charge": -1.0, "hydrogen_bonds_accepted": 0, "angle_from_the_leaving_atom": 123}, {"atoms": "Si3–O6", "group": "O(Si)", "length_ang": 1.686, "bond_order": 0.61, "charge": -1.02, "hydrogen_bonds_accepted": 0, "angle_from_the_leaving_atom": 96}, {"atoms": "Si3–O14", "group": "O(P)", "length_ang": 2.265, "bond_order": 0.22, "charge": -1.0, "hydrogen_bonds_accepted": 1, "angle_from_the_leaving_atom": 81}]}, {"point": "intermediate 1", "what": "an adduct", "molecules": "Si₅H₁₅PNO₇⁻ + 3 H₂O", "free_energy_at_25_C_kJ_per_mol": {"ωB97M-V": 33.4, "PBE0-D3(BJ)": 35.6, "r²SCAN-D4": 32.0, "LC-ωPBE-D3(BJ)": 30.6, "ωB97M-V in C-PCM": 31.2}, "energy_without_thermal_terms_by_ωB97M-V_kJ_per_mol": -46.9, "centre": "Si3", "centre's_charge": 1.8, "centre's_neighbours": [{"atoms": "Si3–N8", "group": "NH(Si), which leaves", "length_ang": 1.739, "bond_order": 0.75, "charge": -1.16, "hydrogen_bonds_accepted": 1}, {"atoms": "Si3–O2", "group": "O(Si)", "length_ang": 1.666, "bond_order": 0.67, "charge": -1.0, "hydrogen_bonds_accepted": 0, "angle_from_the_leaving_atom": 123}, {"atoms": "Si3–O4", "group": "O(Si)", "length_ang": 1.688, "bond_order": 0.64, "charge": -0.99, "hydrogen_bonds_accepted": 1, "angle_from_the_leaving_atom": 122}, {"atoms": "Si3–O6", "group": "O(Si)", "length_ang": 1.752, "bond_order": 0.53, "charge": -1.02, "hydrogen_bonds_accepted": 0, "angle_from_the_leaving_atom": 90}, {"atoms": "Si3–O10", "group": "O(P)", "length_ang": 1.864, "bond_order": 0.44, "charge": -0.97, "hydrogen_bonds_accepted": 0, "angle_from_the_leaving_atom": 89}]}, {"point": "saddle 2", "what": "Between the two ends of its descents, H32 moves from O13 to O17 and H38 moves from O17 to N8.", "unstable_mode_per_cm": "973i", "that_mode_mostly_changes": ["N8–H38", "O17–H38"], "free_energy_at_25_C_kJ_per_mol": {"ωB97M-V": 65.3, "PBE0-D3(BJ)": 59.0, "r²SCAN-D4": 54.3, "LC-ωPBE-D3(BJ)": 56.3, "ωB97M-V in C-PCM": 68.0}, "energy_without_thermal_terms_by_ωB97M-V_kJ_per_mol": -9.2, "centre": "Si3", "centre's_charge": 1.82, "centre's_neighbours": [{"atoms": "Si3–N8", "group": "NH(Si), which leaves", "length_ang": 1.804, "bond_order": 0.61, "charge": -1.07, "hydrogen_bonds_accepted": 1}, {"atoms": "Si3–O2", "group": "O(Si)", "length_ang": 1.682, "bond_order": 0.66, "charge": -1.0, "hydrogen_bonds_accepted": 1, "angle_from_the_leaving_atom": 117}, {"atoms": "Si3–O4", "group": "O(Si)", "length_ang": 1.665, "bond_order": 0.69, "charge": -1.0, "hydrogen_bonds_accepted": 0, "angle_from_the_leaving_atom": 121}, {"atoms": "Si3–O6", "group": "O(Si)", "length_ang": 1.752, "bond_order": 0.54, "charge": -1.02, "hydrogen_bonds_accepted": 0, "angle_from_the_leaving_atom": 90}, {"atoms": "Si3–O14", "group": "O(P)", "length_ang": 1.808, "bond_order": 0.5, "charge": -0.99, "hydrogen_bonds_accepted": 0, "angle_from_the_leaving_atom": 88}], "other_changing_bonds": [{"atoms": "N8–H38", "length_ang": 1.321, "bond_order": 0.4}, {"atoms": "O13–H32", "length_ang": 1.559, "bond_order": 0.17}, {"atoms": "O17–H32", "length_ang": 1.02, "bond_order": 0.67}, {"atoms": "O17–H38", "length_ang": 1.2, "bond_order": 0.44}]}, {"point": "intermediate 2", "what": "an adduct", "molecules": "Si₅H₁₅PNO₇⁻ + 3 H₂O", "free_energy_at_25_C_kJ_per_mol": {"ωB97M-V": 13.4, "PBE0-D3(BJ)": 13.9, "r²SCAN-D4": 11.8, "LC-ωPBE-D3(BJ)": 7.2, "ωB97M-V in C-PCM": 16.6}, "energy_without_thermal_terms_by_ωB97M-V_kJ_per_mol": -67.0, "centre": "Si3", "centre's_charge": 1.83, "centre's_neighbours": [{"atoms": "Si3–N8", "group": "NH₂(Si), which leaves", "length_ang": 1.99, "bond_order": 0.43, "charge": -0.94, "hydrogen_bonds_accepted": 0}, {"atoms": "Si3–O2", "group": "O(Si)", "length_ang": 1.662, "bond_order": 0.69, "charge": -1.01, "hydrogen_bonds_accepted": 0, "angle_from_the_leaving_atom": 86}, {"atoms": "Si3–O4", "group": "O(Si)", "length_ang": 1.676, "bond_order": 0.65, "charge": -1.0, "hydrogen_bonds_accepted": 1, "angle_from_the_leaving_atom": 86}, {"atoms": "Si3–O6", "group": "O(Si)", "length_ang": 1.727, "bond_order": 0.58, "charge": -1.01, "hydrogen_bonds_accepted": 0, "angle_from_the_leaving_atom": 178}, {"atoms": "Si3–O12", "group": "O(P)", "length_ang": 1.67, "bond_order": 0.66, "charge": -0.97, "hydrogen_bonds_accepted": 0, "angle_from_the_leaving_atom": 90}]}, {"point": "saddle 3", "what": "Between the two ends of its descents, Si3–N8 breaks.", "unstable_mode_per_cm": "126i", "that_mode_mostly_changes": ["Si3–N8"], "free_energy_at_25_C_kJ_per_mol": {"ωB97M-V": 21.4, "PBE0-D3(BJ)": 27.0, "r²SCAN-D4": 22.8, "LC-ωPBE-D3(BJ)": 19.4, "ωB97M-V in C-PCM": 27.9}, "energy_without_thermal_terms_by_ωB97M-V_kJ_per_mol": -50.6, "centre": "Si3", "centre's_charge": 1.88, "centre's_neighbours": [{"atoms": "Si3–N8", "group": "NH₂(Si), which leaves", "length_ang": 2.444, "bond_order": 0.19, "charge": -0.97, "hydrogen_bonds_accepted": 0}, {"atoms": "Si3–O2", "group": "O(Si)", "length_ang": 1.632, "bond_order": 0.72, "charge": -1.0, "hydrogen_bonds_accepted": 0, "angle_from_the_leaving_atom": 80}, {"atoms": "Si3–O4", "group": "O(Si)", "length_ang": 1.623, "bond_order": 0.73, "charge": -0.99, "hydrogen_bonds_accepted": 0, "angle_from_the_leaving_atom": 80}, {"atoms": "Si3–O6", "group": "O(Si)", "length_ang": 1.633, "bond_order": 0.71, "charge": -1.0, "hydrogen_bonds_accepted": 1, "angle_from_the_leaving_atom": 81}, {"atoms": "Si3–O13", "group": "O(P)", "length_ang": 1.692, "bond_order": 0.62, "charge": -0.98, "hydrogen_bonds_accepted": 0, "angle_from_the_leaving_atom": 177}]}, {"point": "the products' complex", "molecules": "Si₄H₉PO₇²⁻ + SiH₆N⁺ + 3 H₂O", "free_energy_at_25_C_kJ_per_mol": {"ωB97M-V": -6.3, "PBE0-D3(BJ)": -9.1, "r²SCAN-D4": -12.7, "LC-ωPBE-D3(BJ)": -11.8, "ωB97M-V in C-PCM": 7.8}, "energy_without_thermal_terms_by_ωB97M-V_kJ_per_mol": -76.3, "centre": "Si3", "centre's_charge": 1.93, "centre's_neighbours": [{"atoms": "Si3–N8", "group": "NH₃(Si), which leaves", "length_ang": 4.265, "bond_order": 0, "charge": -0.81, "hydrogen_bonds_accepted": 0}, {"atoms": "Si3–O2", "group": "O(Si)", "length_ang": 1.615, "bond_order": 0.74, "charge": -1.01, "hydrogen_bonds_accepted": 0}, {"atoms": "Si3–O4", "group": "O(Si)", "length_ang": 1.618, "bond_order": 0.73, "charge": -1.01, "hydrogen_bonds_accepted": 0}, {"atoms": "Si3–O6", "group": "O(Si)", "length_ang": 1.628, "bond_order": 0.72, "charge": -1.01, "hydrogen_bonds_accepted": 1}, {"atoms": "Si3–O13", "group": "O(P)", "length_ang": 1.622, "bond_order": 0.73, "charge": -0.99, "hydrogen_bonds_accepted": 0}]}], "barrier": {"at_25_C_kJ_per_mol": {"ωB97M-V": 65.3, "PBE0-D3(BJ)": 59.0, "r²SCAN-D4": 54.3, "LC-ωPBE-D3(BJ)": 56.3, "ωB97M-V in C-PCM": 68.0}, "range_over_the_methods_kJ_per_mol": 13.7, "that_range_as_percent_of_ωB97M-V's_barrier": 21, "by_ωB97M-V_it_runs": "from the separate reactants to saddle 2", "its_parts_by_ωB97M-V_kJ_per_mol": {"energy_in_a_vacuum": -84.7, "the_continuum": 75.5, "zero_point_energy": 6.1, "thermal_enthalpy": -6.4, "minus_T_times_entropy": 74.7}, "the_same_rise_by_the_structures'_B3LYP-D4_kJ_per_mol": 62.6}, "rates": [{"celsius": 25, "barrier_by_ωB97M-V_kJ_per_mol": 65.3, "log10_of_the_rate_per_second_with_1_mol_per_L_of_etchant": {"ωB97M-V": 1.4, "PBE0-D3(BJ)": 2.5, "r²SCAN-D4": 3.3, "LC-ωPBE-D3(BJ)": 2.9, "ωB97M-V in C-PCM": 0.9}, "log10_of_the_dilute_rate_constant_from_the_separate_reactants_by_ωB97M-V_L_per_mol_s": 1.4}, {"celsius": 80, "barrier_by_ωB97M-V_kJ_per_mol": 78.3, "log10_of_the_rate_per_second_with_1_mol_per_L_of_etchant": {"ωB97M-V": 1.3, "PBE0-D3(BJ)": 2.2, "r²SCAN-D4": 2.9, "LC-ωPBE-D3(BJ)": 2.6, "ωB97M-V in C-PCM": 0.9}}, {"celsius": 160, "barrier_by_ωB97M-V_kJ_per_mol": 97.1, "log10_of_the_rate_per_second_with_1_mol_per_L_of_etchant": {"ωB97M-V": 1.2, "PBE0-D3(BJ)": 2.0, "r²SCAN-D4": 2.6, "LC-ωPBE-D3(BJ)": 2.3, "ωB97M-V in C-PCM": 0.9}}], "net_reaction": {"about": "That bond's reaction with the neutral reagent, between separate molecules in the continuum with no explicit water, each at 1 mol/L but for water, which is pure. Against eight measured equilibria, ωB97M-V's net reactions are 28 kJ/mol (109%) too favourable for the four in which HF replaces a borate's OH, and 6 (47%) off on average for the rest.", "smiles": "O=P(O)(O)O + [SiH3]N[Si](O[SiH3])(O[SiH3])O[SiH3] >> N[SiH3] + O=P(O)(O)O[Si](O[SiH3])(O[SiH3])O[SiH3]", "free_energy_at_25_C_kJ_per_mol": {"ωB97M-V": -27.6, "PBE0-D3(BJ)": -24.5, "r²SCAN-D4": -27.9, "LC-ωPBE-D3(BJ)": -26.3, "CCSD(T)": -28.0, "ωB97M-V in C-PCM": -27.9}, "energy_without_thermal_terms_by_ωB97M-V_kJ_per_mol": -37.1}, "other_saddles_or_held_points": {"about": "These are the structures' own B3LYP-D4 energies, with no thermal terms, above the reactants' complex. None is on the paths above.", "list": [{"between": ["an adduct", "an adduct"], "is_a_saddle": true, "energy_kJ_per_mol": 14.7, "changing_bonds_ang": ["O–H 1.19", "O–H 1.23"]}, {"between": ["intermediate 2", "an adduct"], "is_a_saddle": true, "energy_kJ_per_mol": 23.7, "changing_bonds_ang": ["Si–O 2.69"]}, {"between": ["an adduct", "an adduct"], "is_a_saddle": true, "energy_kJ_per_mol": 31.5, "changing_bonds_ang": ["Si–O 2.56"]}, {"between": ["the reactants' complex", "intermediate 2"], "is_a_saddle": true, "energy_kJ_per_mol": 36.9, "changing_bonds_ang": ["Si–O 2.38"]}, {"between": ["an adduct", "an adduct"], "is_a_saddle": true, "energy_kJ_per_mol": 45.8, "changing_bonds_ang": ["N–H 1.37", "O–H 1.15"]}, {"between": ["the reactants' complex", "an adduct"], "is_a_saddle": true, "energy_kJ_per_mol": 46.9, "changing_bonds_ang": ["Si–O 1.89", "O–H 1.15", "O–H 1.28"]}]}, "starts_in_the_search": 8923, "series": ["Si–NHSiH₃, with NH₂ or OSiH₃ on the centre, in which what changes is the number of OSiH₃ groups on the centre", "Si(OSiH₃)₃–NHSiH₃ with each etchant"], "structures_ang": {"the separate cluster": ["Si -1.515 -2.627 -0.269", "N -1.395 -1.097 0.542", "Si -0.470 0.241 0.056", "O 0.039 -0.096 -1.452", "Si 1.338 -0.160 -2.464", "O 0.831 0.514 1.007", "Si 1.923 -0.288 1.950", "O -1.337 1.615 0.076", "Si -1.200 3.212 0.478", "H -2.203 -3.566 0.648", "H -2.288 -2.540 -1.535", "H -0.168 -3.153 -0.604", "H -1.940 -1.002 1.400", "H 2.587 -0.250 -1.671", "H 1.365 1.059 -3.306", "H 1.194 -1.359 -3.321", "H 3.128 0.563 2.068", "H 1.342 -0.527 3.292", "H 2.277 -1.586 1.326", "H -1.020 3.349 1.943", "H -0.039 3.812 -0.222", "H -2.448 3.885 0.057"], "the reactants' complex": ["Si 3.541 2.567 0.587", "O 2.549 1.254 0.469", "Si 1.061 0.675 0.196", "O 0.099 1.820 -0.429", "Si -1.065 2.956 -0.159", "O 0.381 0.237 1.629", "Si 0.904 -0.006 3.191", "N 1.207 -0.674 -0.829", "Si 2.495 -0.979 -1.958", "O -1.527 -1.495 -1.028", "P -2.348 -1.772 0.208", "O -2.282 -0.491 1.186", "O -1.671 -2.960 1.033", "O -3.802 -2.088 0.041", "O -4.959 -0.782 -2.126", "O -2.397 0.152 -2.969", "O 0.973 -3.083 0.808", "H 2.768 3.801 0.314", "H 4.633 2.420 -0.403", "H 4.102 2.612 1.956", "H -2.174 2.721 -1.114", "H -0.485 4.299 -0.388", "H -1.564 2.851 1.232", "H 1.909 -1.094 3.213", "H -0.286 -0.383 3.982", "H 1.503 1.245 3.709", "H 1.205 -2.249 0.341", "H 2.717 0.152 -2.898", "H 3.763 -1.216 -1.227", "H 2.131 -2.187 -2.734", "H -1.366 -0.203 1.393", "H -0.669 -2.996 0.975", "H -4.152 -0.387 -2.519", "H -4.607 -1.264 -1.341", "H -2.282 1.063 -2.662", "H -2.036 -0.413 -2.235", "H 1.454 -3.050 1.649", "H 0.278 -1.052 -1.088"], "saddle 1": ["Si -2.773 0.072 -1.951", "O -1.482 0.463 -0.976", "Si 0.061 -0.164 -1.008", "O 1.211 0.940 -1.371", "Si 1.872 2.322 -0.761", "O -0.038 -0.956 -2.493", "Si 0.602 -0.773 -3.992", "N 0.380 -1.569 -0.071", "Si 0.778 -3.116 -0.766", "O -0.193 2.516 2.911", "P -0.734 1.509 1.949", "O -1.820 2.231 1.018", "O -1.529 0.418 2.793", "O 0.252 0.813 1.027", "O 1.806 1.736 4.580", "O 2.470 -0.087 2.518", "O -2.069 -1.834 1.510", "H -2.532 0.489 -3.350", "H -3.926 0.821 -1.401", "H -3.045 -1.382 -1.891", "H 2.792 2.055 0.365", "H 0.837 3.304 -0.366", "H 2.661 2.903 -1.877", "H 2.077 -0.932 -3.966", "H 0.274 0.561 -4.553", "H 0.016 -1.822 -4.861", "H 0.708 -1.416 0.881", "H -0.390 -3.724 -1.446", "H 1.907 -3.066 -1.728", "H 1.173 -3.991 0.368", "H -1.876 1.730 0.168", "H -1.776 -0.417 2.289", "H 1.397 1.318 5.352", "H 1.046 2.039 4.020", "H 1.744 0.212 1.929", "H 2.346 0.477 3.312", "H -2.888 -1.836 0.991", "H -1.341 -1.842 0.848"], "intermediate 1": ["Si -2.593 1.416 -1.554", "O -1.444 1.580 -0.392", "Si -0.172 0.655 0.158", "O -0.556 -0.395 1.422", "Si 0.076 -0.425 2.950", "O 0.363 1.893 1.276", "Si -0.304 3.285 1.800", "N 1.399 0.664 -0.588", "Si 2.613 1.859 -0.263", "O -0.692 -0.663 -1.051", "P -0.739 -2.174 -1.301", "O -0.279 -2.565 -2.668", "O 0.060 -2.925 -0.158", "O -2.224 -2.671 -1.082", "O -3.047 -1.575 1.166", "O 2.472 -2.445 -2.813", "O 2.522 -2.031 -0.082", "H -2.004 1.239 -2.904", "H -3.523 0.297 -1.270", "H -3.374 2.679 -1.549", "H -0.323 -1.730 3.531", "H -0.471 0.653 3.808", "H 1.555 -0.342 2.921", "H 0.576 3.845 2.858", "H -0.425 4.300 0.721", "H -1.654 3.075 2.388", "H -2.637 -2.295 -0.240", "H 3.698 1.611 -1.254", "H 3.213 1.727 1.086", "H 2.176 3.267 -0.448", "H 1.475 0.186 -1.485", "H 1.025 -2.631 -0.064", "H -3.707 -0.883 1.003", "H -2.204 -1.092 1.331", "H 2.718 -1.659 -3.323", "H 1.484 -2.475 -2.848", "H 2.667 -2.170 -1.051", "H 2.279 -1.082 -0.027"], "saddle 2": ["Si -1.472 0.436 -2.015", "O -0.534 0.785 -0.693", "Si 0.974 0.172 -0.270", "O 2.371 1.018 -0.595", "Si 3.225 2.164 0.225", "O 1.090 -0.694 -1.788", "Si 2.074 -0.520 -3.082", "N 1.013 -1.399 0.616", "Si 1.418 -2.904 -0.232", "O 0.468 2.639 3.213", "P -0.180 1.826 2.139", "O -0.792 2.860 1.054", "O -1.313 0.909 2.598", "O 0.875 0.994 1.337", "O -3.687 0.997 1.300", "O -3.431 -1.559 0.408", "O -1.184 -1.545 1.831", "H -0.848 0.912 -3.272", "H -2.735 1.185 -1.810", "H -1.778 -1.006 -2.122", "H 3.763 1.646 1.505", "H 2.422 3.384 0.476", "H 4.366 2.527 -0.652", "H 3.490 -0.839 -2.766", "H 2.019 0.850 -3.653", "H 1.611 -1.474 -4.123", "H 1.550 -1.301 1.484", "H 0.301 -3.312 -1.107", "H 2.696 -2.838 -0.972", "H 1.567 -3.921 0.843", "H -0.945 2.365 0.219", "H -1.256 -0.596 2.197", "H -2.834 1.031 1.809", "H -4.382 1.153 1.957", "H -4.107 -2.129 0.803", "H -3.656 -0.639 0.706", "H -1.989 -1.657 1.243", "H -0.171 -1.521 1.189"], "intermediate 2": ["Si 0.200 0.512 3.566", "O 0.748 -0.043 2.112", "Si 0.041 -0.073 0.609", "O -0.789 -1.430 0.081", "Si -2.349 -1.890 0.409", "O -1.397 0.704 1.167", "Si -2.206 2.069 0.789", "N 1.688 -1.024 0.025", "Si 1.804 -2.750 0.490", "O 0.099 2.368 -2.636", "P 1.176 1.542 -1.802", "O 0.366 1.145 -0.486", "O 1.559 0.279 -2.537", "O 2.289 2.474 -1.424", "O 3.652 1.211 0.643", "O -1.967 0.790 -3.184", "O -0.465 -1.488 -2.863", "H -1.000 -0.231 4.019", "H 1.298 0.279 4.537", "H -0.098 1.964 3.529", "H -3.335 -0.996 -0.242", "H -2.490 -3.249 -0.166", "H -2.597 -1.951 1.867", "H -3.359 2.183 1.717", "H -1.361 3.282 0.938", "H -2.734 2.037 -0.600", "H 1.756 -0.925 -1.002", "H 1.120 -2.967 1.778", "H 1.200 -3.554 -0.589", "H 3.241 -3.086 0.626", "H 2.483 -0.468 0.381", "H 0.328 -0.892 -2.842", "H 3.299 1.575 1.469", "H 3.206 1.731 -0.068", "H -0.706 1.815 -2.879", "H -2.578 0.866 -2.434", "H -1.536 -0.096 -3.075", "H -0.588 -1.713 -1.923"], "saddle 3": ["Si -2.583 0.255 -1.280", "O -1.106 -0.481 -1.328", "Si 0.194 -0.568 -0.346", "O 0.527 -1.977 0.388", "Si 0.323 -2.838 1.777", "O 1.495 0.332 -0.752", "Si 1.835 1.721 -1.575", "N 0.993 -1.868 -2.256", "Si 0.380 -3.512 -2.247", "O 1.298 0.288 2.793", "P 0.153 1.068 2.213", "O 0.767 2.424 1.624", "O -0.447 0.329 0.937", "O -1.008 1.369 3.126", "O -1.122 3.869 0.422", "O -3.031 2.713 1.995", "O 3.509 -0.354 1.360", "H -2.428 1.728 -1.287", "H -3.345 -0.159 -0.078", "H -3.311 -0.171 -2.497", "H -0.709 -2.223 2.642", "H 1.611 -2.929 2.499", "H -0.115 -4.200 1.389", "H 2.934 2.421 -0.876", "H 2.268 1.370 -2.950", "H 0.632 2.581 -1.651", "H 2.012 -1.815 -2.194", "H 1.227 -4.314 -1.338", "H 0.418 -4.128 -3.601", "H -1.026 -3.514 -1.785", "H 0.088 3.001 1.163", "H 0.713 -1.311 -3.066", "H -1.191 3.525 -0.482", "H -1.907 3.493 0.899", "H -2.331 2.160 2.440", "H -3.606 2.079 1.542", "H 2.729 -0.113 1.921", "H 3.161 -0.252 0.460"], "the products' complex": ["Si -2.462 -2.241 2.087", "O -2.233 -1.222 0.809", "Si -1.329 -0.015 0.231", "O -1.248 1.186 1.312", "Si -0.328 2.192 2.236", "O -2.038 0.557 -1.119", "Si -3.086 1.763 -1.558", "N 1.960 0.508 -2.434", "Si 1.687 2.012 -1.442", "O 2.275 -1.617 -0.812", "P 0.847 -1.995 -0.407", "O 0.038 -2.595 -1.544", "O 0.175 -0.510 -0.119", "O 0.762 -2.762 0.896", "O 3.672 -0.585 1.326", "O 1.661 -1.551 3.092", "O -0.450 -0.674 -3.365", "H -2.288 -3.638 1.635", "H -3.849 -2.050 2.574", "H -1.509 -1.923 3.174", "H 0.202 3.291 1.395", "H 0.797 1.436 2.834", "H -1.193 2.746 3.301", "H -2.582 3.068 -1.071", "H -4.425 1.496 -0.982", "H -3.152 1.758 -3.036", "H 1.092 0.194 -2.935", "H 2.269 1.769 -0.112", "H 0.236 2.246 -1.397", "H 2.385 3.102 -2.153", "H 3.219 -0.934 0.520", "H 2.703 0.614 -3.134", "H 3.055 -0.837 2.045", "H 1.276 -2.000 2.286", "H 2.208 -0.331 -1.813", "H 1.033 -0.846 3.308", "H -0.278 -1.455 -2.768", "H -1.102 -0.158 -2.861"]}, "run_times": ["search by a learned potential (OrbMol-v2) plus a model of solvation (38 atoms): 1,266 s on 32 vCPUs (AMD EPYC).", "convergence of saddles, with the descents to their ends, by B3LYP-D4 in C-PCM water, in PySCF, 9 runs (38 atoms): 1,005 to 3,545 s each on 16 vCPUs (AMD EPYC, Intel Xeon).", "relaxation of the lowest candidates by B3LYP-D4 in C-PCM water, in PySCF, 4 runs (38 atoms): 1,499 to 1,632 s each on 16 vCPUs (AMD EPYC, Intel Xeon).", "vibrations by B3LYP-D4 in C-PCM water, in PySCF, 14 runs (38 atoms): 1,102 to 2,496 s each on 32 vCPUs (AMD EPYC, Intel Xeon).", "def2-TZVPD single points in PySCF, in four functionals in SMD water, and in ωB97M-V also in C-PCM and a vacuum, 13 runs (38 atoms): 868 to 1,926 s each on 16 vCPUs (AMD EPYC, Intel Xeon).", "search by a learned potential (OrbMol-v2) plus a model of solvation, 3 runs (16 to 23 atoms): 438 to 487 s each on 16 vCPUs (AMD EPYC).", "relaxation of the lowest candidates by B3LYP-D4 in C-PCM water, in PySCF, 2 runs (22 to 23 atoms): 299 to 603 s each on 8 vCPUs (AMD EPYC).", "vibrations by B3LYP-D4 in C-PCM water, in PySCF, 3 runs (16 to 23 atoms): 207 to 815 s each on 16 vCPUs (AMD EPYC).", "relaxation of the lowest candidates by B3LYP-D4 in C-PCM water, in PySCF, 3 runs (7 to 16 atoms): 19 to 199 s each on 4 vCPUs (AMD EPYC).", "search by a learned potential (OrbMol-v2) plus a model of solvation, 2 runs (7 to 8 atoms): 22 to 161 s each on 4 vCPUs (AMD EPYC).", "vibrations by B3LYP-D4 in C-PCM water, in PySCF, 2 runs (7 to 8 atoms): 32 to 79 s each on 4 vCPUs (AMD EPYC).", "def2-TZVPD single points in PySCF, in four functionals in SMD water, and in ωB97M-V also in C-PCM and a vacuum, 5 runs (7 to 23 atoms): 45 to 795 s each on 4 vCPUs (AMD EPYC, Intel Xeon)."]}